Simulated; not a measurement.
{"material": "amorphous Al₀.₅Y₀.₅O₁.₂₉N₀.₁₄ on Ge", "family": "amorphous insulators on silicon, germanium and other cubic channels", "design": {"channel": "Ge", "host": "Al", "guest": "Y", "share": 0.5, "nitrogen": 0.1}, "what": "one periodic stack of amorphous Al₀.₅Y₀.₅O₁.₂₉N₀.₁₄ and Ge(001), with two interfaces", "formula": "Al28Y28Ge88N10O85", "method": "A stack is periodic, with two abrupt interfaces on Ge(001), and has no native oxide, interlayer, hydrogen or fixed charge. The insulator has just enough extra anions to take the electrons of the faces' cut bonds. The insulator was melted and quenched between the faces by the learned potential PET-MAD, with every mass set to 25 u, under restraints that keep the channel whole, its back bonds free of anions, the anions apart and the film unpolarised. Then r²SCAN relaxed it for up to about eight steps at one k-point, with the channel's inner planes held, and lined up the two sides by the potentials at their atoms. The insulator's edges are medians over 6 cells of the glass alone, which PET-MAD quenched and r²SCAN relaxed. They are from PBE0 with 1/ε∞ of exact exchange, in one snapshot of PET-MAD's zero-point and 300 K vibrations. The channel's edges are HSE06's at r²SCAN's lattice, with the valence edge raised as spin–orbit coupling raises r²SCAN's. The code is our DFT code, but for the channel's lattice and spin–orbit shift and the glass's ε∞, which are VASP's.", "check_against_measurements": {"summary": "This method failed its check, against internal photoemission from one group on 12 channels and photoemission from seven groups on silicon. Between channels, a change in the insulator's conduction edge over the channel's valence edge was 0.68 eV off (root mean square), where 0.5 was allowed and predicting no change gives 0.70. A change of insulator was 0.69 eV off for electrons, against 0.64, and 0.87 for holes, against 0.92. Without silica, both were about twice as far off as predicting no change. Against internal photoemission, the conduction edges of insulators other than silica lay 0.5 eV too low on silicon, on average, and 0.5 eV too high on germanium. Barriers for holes were 0.7 eV too high on average, and Al₂O₃'s and HfO₂'s on silicon 0.9 to 2.3 eV too high. Nine of the alloy channels weren't compared, SiGe among them. The channel's gap, which the barrier for electrons subtracts, is unchecked, as are the density, the permittivity and the bonds.", "properties": {}}, "caveats": ["The potential feels no long-range field, and it sets where the ions near the interface end up, and so the interface's dipole. Melting eight pairs again in r²SCAN moved their mean barriers by up to 0.7 eV, and the standard errors leave that out.", "A stack has a gap if r²SCAN gives it over 0.3 eV at its one k-point. The others are averaged in, and the mean is unsound if they are the majority.", "By our own rule, a cell is partly crystallised if its cations' strongest Bragg peak is over half a perfect crystal's. Glassy ones have 0.15 to 0.4 of it, and some lie between.", "The hybrid's gaps of these glasses can miss those of real films by about 2 eV either way. Silica's is 9.9 eV against a measured 8.9 (Afanas'ev and Stesmans, 2000)."], "against_photoemission": "This very pair wasn't compared. In the check's Al₂O₃ on Ge, the insulator's conduction edge over the channel's valence edge is 0.58 eV above one group's measured value, and the barrier for holes is 0.48 eV above what follows from that group's gap of the insulator. Nitrogen moves the valence edge, and this design may miss by another amount.", "this_stack": {"electron_barrier_ev": 1.975, "hole_barrier_ev": 2.891, "r2scan_gap_at_one_k_point_ev": 0.472}, "mean_of_all_stacks": {"electron_barrier_ev": 2.642, "hole_barrier_ev": 2.221, "percent_with_a_gap": 60.0}, "partly_crystallised": false, "strongest_bragg_peak_of_the_cations": 0.152, "mean_atom_of_the_channel_faces": {"bonds_to_insulator_anions": 1.938, "bonds_to_insulator_cations": 0.0, "bonds_along_the_face": 0.0, "share_with_under_four_bonds": 0.062}, "largest_force_left_ev_angstrom": 0.109, "quench_ps": 14.1, "structure_from_learned_potential": {"lattice_angstrom": [[11.361, 0.0, 0.0], [0.0, 11.361, 0.0], [0.0, 0.0, 32.535]], "sites_fractional": [["Ge", 0.9604, 0.9373, 0.4459], ["Ge", 0.26, 0.2475, 0.4319], ["Ge", 0.0222, 0.5267, 0.4386], ["Ge", 0.2353, 0.7263, 0.435], ["Ge", 0.5329, 0.034, 0.4347], ["Ge", 0.7318, 0.2384, 0.4483], ["Ge", 0.5564, 0.5173, 0.4425], ["Ge", 0.751, 0.7399, 0.432], ["Ge", 0.1269, 0.3807, 0.3956], ["Ge", 0.3867, 0.1283, 0.3895], ["Ge", 0.1173, 0.8692, 0.3949], ["Ge", 0.3884, 0.6123, 0.3975], ["Ge", 0.6429, 0.3732, 0.3948], ["Ge", 0.8777, 0.118, 0.4043], ["Ge", 0.6285, 0.8767, 0.3919], ["Ge", 0.8827, 0.6222, 0.3904], ["Ge", 0.9985, 0.2447, 0.3542], ["Ge", 0.2475, 0.9978, 0.3509], ["Ge", 0.0011, 0.751, 0.348], ["Ge", 0.2553, 0.5007, 0.3509], ["Ge", 0.5085, 0.2591, 0.349], ["Ge", 0.7553, 0.0067, 0.3516], ["Ge", 0.4976, 0.749, 0.3509], ["Ge", 0.755, 0.4992, 0.3488], ["Ge", 0.125, 0.125, 0.3055], ["Ge", 0.375, 0.375, 0.3055], ["Ge", 0.125, 0.625, 0.3055], ["Ge", 0.375, 0.875, 0.3055], ["Ge", 0.625, 0.125, 0.3055], ["Ge", 0.875, 0.375, 0.3055], ["Ge", 0.625, 0.625, 0.3055], ["Ge", 0.875, 0.875, 0.3055], ["Ge", 0.0, 0.0, 0.2619], ["Ge", 0.25, 0.25, 0.2619], ["Ge", 0.0, 0.5, 0.2619], ["Ge", 0.25, 0.75, 0.2619], ["Ge", 0.5, 0.0, 0.2619], ["Ge", 0.75, 0.25, 0.2619], ["Ge", 0.5, 0.5, 0.2619], ["Ge", 0.75, 0.75, 0.2619], ["Ge", 0.125, 0.375, 0.2182], ["Ge", 0.375, 0.125, 0.2182], ["Ge", 0.125, 0.875, 0.2182], ["Ge", 0.375, 0.625, 0.2182], ["Ge", 0.625, 0.375, 0.2182], ["Ge", 0.875, 0.125, 0.2182], ["Ge", 0.625, 0.875, 0.2182], ["Ge", 0.875, 0.625, 0.2182], ["Ge", 0.0, 0.25, 0.1746], ["Ge", 0.25, 0.0, 0.1746], ["Ge", 0.0, 0.75, 0.1746], ["Ge", 0.25, 0.5, 0.1746], ["Ge", 0.5, 0.25, 0.1746], ["Ge", 0.75, 0.0, 0.1746], ["Ge", 0.5, 0.75, 0.1746], ["Ge", 0.75, 0.5, 0.1746], ["Ge", 0.125, 0.125, 0.1309], ["Ge", 0.375, 0.375, 0.1309], ["Ge", 0.125, 0.625, 0.1309], ["Ge", 0.375, 0.875, 0.1309], ["Ge", 0.625, 0.125, 0.1309], ["Ge", 0.875, 0.375, 0.1309], ["Ge", 0.625, 0.625, 0.1309], ["Ge", 0.875, 0.875, 0.1309], ["Ge", 0.998, 0.0036, 0.085], ["Ge", 0.2516, 0.2491, 0.0871], ["Ge", 0.9993, 0.5058, 0.0865], ["Ge", 0.2439, 0.7553, 0.0869], ["Ge", 0.4974, 0.0098, 0.0857], ["Ge", 0.7581, 0.2425, 0.0845], ["Ge", 0.5033, 0.5033, 0.09], ["Ge", 0.7495, 0.7515, 0.0843], ["Ge", 0.1428, 0.3911, 0.0466], ["Ge", 0.3718, 0.1339, 0.0391], ["Ge", 0.1204, 0.8799, 0.0408], ["Ge", 0.3948, 0.647, 0.0502], ["Ge", 0.6305, 0.3815, 0.0481], ["Ge", 0.8939, 0.1311, 0.0342], ["Ge", 0.63, 0.893, 0.0428], ["Ge", 0.8817, 0.6298, 0.0391], ["Ge", 0.0187, 0.2953, 0.9955], ["Ge", 0.2562, 0.9917, 0.9963], ["Ge", 0.988, 0.769, 0.9914], ["Ge", 0.2903, 0.5108, 0.0089], ["Ge", 0.4873, 0.2941, 0.0028], ["Ge", 0.774, 0.9823, 0.9936], ["Ge", 0.479, 0.7933, 0.0022], ["Ge", 0.7668, 0.4804, 0.0008], ["N", 0.8382, 0.5631, 0.6385], ["O", 0.3238, 0.6026, 0.6106], ["Al", 0.6543, 0.6051, 0.729], ["Al", 0.3549, 0.9422, 0.7245], ["Al", 0.8, 0.8167, 0.5204], ["O", 0.9908, 0.1103, 0.5641], ["O", 0.0722, 0.7931, 0.6357], ["Al", 0.9501, 0.206, 0.6921], ["O", 0.2765, 0.6318, 0.716], ["Al", 0.6066, 0.3593, 0.5219], ["Y", 0.6952, 0.5483, 0.8299], ["O", 0.0913, 0.468, 0.7422], ["Y", 0.6216, 0.8978, 0.6405], ["O", 0.4937, 0.6719, 0.542], ["Al", 0.3961, 0.4052, 0.8492], ["O", 0.7194, 0.9363, 0.7637], ["O", 0.848, 0.8347, 0.8871], ["O", 0.0554, 0.079, 0.785], ["O", 0.8449, 0.1605, 0.7318], ["Al", 0.2072, 0.2756, 0.8444], ["O", 0.8485, 0.3174, 0.5953], ["Al", 0.9551, 0.2029, 0.7956], ["Al", 0.4247, 0.2137, 0.5852], ["Y", 0.9551, 0.5458, 0.6977], ["O", 0.2129, 0.9192, 0.806], ["O", 0.1744, 0.687, 0.8732], ["Al", 0.7207, 0.668, 0.6441], ["O", 0.2473, 0.412, 0.8674], ["Y", 0.5739, 0.0509, 0.5306], ["O", 0.1961, 0.9108, 0.7174], ["N", 0.5619, 0.2399, 0.556], ["N", 0.4618, 0.0198, 0.8191], ["N", 0.0939, 0.1441, 0.7008], ["Y", 0.418, 0.6289, 0.7658], ["O", 0.6433, 0.1707, 0.8737], ["O", 0.4536, 0.9757, 0.4802], ["O", 0.652, 0.8678, 0.5188], ["Y", 0.0371, 0.9683, 0.6645], ["O", 0.4114, 0.8249, 0.7532], ["O", 0.4474, 0.1143, 0.9045], ["O", 0.0206, 0.5414, 0.5706], ["Al", 0.0775, 0.1071, 0.9104], ["O", 0.9378, 0.1745, 0.9159], ["Al", 0.9684, 0.2099, 0.6025], ["O", 0.6788, 0.3536, 0.6588], ["O", 0.5418, 0.228, 0.72], ["O", 0.0507, 0.7419, 0.9423], ["Al", 0.073, 0.964, 0.8226], ["O", 0.9208, 0.8652, 0.5509], ["O", 0.7839, 0.5254, 0.7359], ["Al", 0.1601, 0.0656, 0.7423], ["O", 0.3126, 0.316, 0.5959], ["O", 0.6446, 0.6395, 0.8828], ["Y", 0.1607, 0.7602, 0.7646], ["O", 0.2325, 0.1724, 0.4761], ["O", 0.7848, 0.6723, 0.5447], ["Y", 0.1592, 0.5067, 0.9151], ["Y", 0.8829, 0.3756, 0.9151], ["Al", 0.7825, 0.0182, 0.7222], ["O", 0.9897, 0.511, 0.883], ["O", 0.2229, 0.5976, 0.9709], ["O", 0.9118, 0.1287, 0.6455], ["O", 0.2187, 0.0244, 0.6348], ["O", 0.632, 0.2874, 0.7945], ["Y", 0.2332, 0.7174, 0.655], ["Y", 0.2594, 0.9928, 0.4977], ["O", 0.6608, 0.7125, 0.6914], ["O", 0.7451, 0.3221, 0.4954], ["Al", 0.0263, 0.9764, 0.5433], ["O", 0.9013, 0.9235, 0.712], ["N", 0.3606, 0.8766, 0.9784], ["Al", 0.3012, 0.0622, 0.9081], ["O", 0.4938, 0.372, 0.8892], ["Y", 0.6872, 0.8024, 0.9176], ["Y", 0.7334, 0.3291, 0.735], ["Y", 0.1754, 0.4579, 0.5994], ["O", 0.3167, 0.086, 0.7448], ["Al", 0.5427, 0.045, 0.8663], ["Al", 0.3211, 0.6475, 0.8489], ["Y", 0.0039, 0.4694, 0.8024], ["O", 0.6448, 0.0189, 0.5927], ["O", 0.6293, 0.6766, 0.7779], ["O", 0.5146, 0.4307, 0.4851], ["Al", 0.6393, 0.6226, 0.5573], ["O", 0.0871, 0.2942, 0.6205], ["O", 0.7655, 0.3838, 0.8611], ["Y", 0.9782, 0.7135, 0.8689], ["O", 0.0002, 0.833, 0.8075], ["Al", 0.7282, 0.2548, 0.8346], ["Y", 0.5748, 0.8617, 0.7991], ["Y", 0.8304, 0.029, 0.8845], ["Y", 0.6775, 0.1967, 0.6122], ["O", 0.0307, 0.0002, 0.8725], ["Al", 0.816, 0.406, 0.6404], ["O", 0.4472, 0.5317, 0.8258], ["O", 0.9001, 0.3531, 0.6844], ["N", 0.8524, 0.8281, 0.4657], ["O", 0.9522, 0.4694, 0.4806], ["O", 0.461, 0.9723, 0.6873], ["Y", 0.2517, 0.7722, 0.9297], ["O", 0.8773, 0.3699, 0.987], ["N", 0.477, 0.1952, 0.6401], ["Y", 0.9385, 0.7095, 0.5961], ["O", 0.246, 0.6235, 0.7999], ["O", 0.1313, 0.5413, 0.661], ["O", 0.5895, 0.666, 0.6102], ["O", 0.0735, 0.3518, 0.9473], ["N", 0.6281, 0.1271, 0.465], ["Y", 0.8664, 0.4636, 0.5377], ["O", 0.0032, 0.7003, 0.7333], ["O", 0.2982, 0.3742, 0.6919], ["O", 0.3465, 0.2836, 0.8185], ["Al", 0.529, 0.111, 0.6837], ["O", 0.5524, 0.7152, 0.9615], ["O", 0.5352, 0.507, 0.7246], ["Y", 0.4849, 0.3744, 0.6746], ["N", 0.1897, 0.0503, 0.9493], ["O", 0.3018, 0.8031, 0.4768], ["O", 0.3087, 0.9226, 0.8859], ["N", 0.6377, 0.6502, 0.4602], ["O", 0.6688, 0.474, 0.5525], ["O", 0.6358, 0.9233, 0.8669], ["O", 0.404, 0.4219, 0.9808], ["O", 0.8731, 0.6218, 0.8163], ["O", 0.8513, 0.8457, 0.9793], ["Y", 0.5034, 0.7792, 0.4873], ["O", 0.3633, 0.6148, 0.9018], ["Y", 0.5309, 0.5446, 0.9272], ["Al", 0.5418, 0.2393, 0.91], ["O", 0.0537, 0.9786, 0.4884], ["Al", 0.3445, 0.9111, 0.8333], ["O", 0.6777, 0.0506, 0.6811], ["O", 0.3805, 0.0652, 0.5625], ["O", 0.1781, 0.9376, 0.5555], ["O", 0.4112, 0.7692, 0.8316], ["O", 0.1321, 0.6264, 0.4576], ["Al", 0.2918, 0.9639, 0.5928], ["Al", 0.4354, 0.6933, 0.5917], ["O", 0.2044, 0.1609, 0.8802], ["O", 0.5772, 0.2577, 0.9606], ["O", 0.7174, 0.9987, 0.9432], ["O", 0.842, 0.1481, 0.8285], ["Al", 0.2066, 0.4901, 0.7071], ["O", 0.7811, 0.8019, 0.6268], ["O", 0.7236, 0.4951, 0.949], ["Y", 0.2346, 0.2096, 0.6542], ["Y", 0.861, 0.7855, 0.7631], ["Y", 0.4598, 0.1824, 0.78], ["O", 0.071, 0.2896, 0.8212], ["O", 0.3805, 0.8341, 0.6072], ["O", 0.8818, 0.3376, 0.7816]]}, "structure_after_r2scan": {"lattice_angstrom": [[11.361, 0.0, 0.0], [0.0, 11.361, 0.0], [0.0, 0.0, 32.535]], "sites_fractional": [["Ge", 0.9498, 0.9275, 0.4447], ["Ge", 0.2473, 0.2352, 0.4291], ["Ge", 0.0108, 0.5192, 0.4372], ["Ge", 0.224, 0.7173, 0.4346], ["Ge", 0.5217, 0.026, 0.4323], ["Ge", 0.7196, 0.2292, 0.4466], ["Ge", 0.546, 0.5107, 0.4398], ["Ge", 0.7404, 0.7341, 0.4299], ["Ge", 0.1184, 0.3766, 0.3944], ["Ge", 0.3816, 0.1239, 0.3872], ["Ge", 0.1101, 0.8625, 0.3949], ["Ge", 0.3802, 0.6084, 0.3972], ["Ge", 0.6381, 0.3687, 0.394], ["Ge", 0.8708, 0.1115, 0.4055], ["Ge", 0.6218, 0.8725, 0.3906], ["Ge", 0.8754, 0.6184, 0.3896], ["Ge", 0.9927, 0.2382, 0.3534], ["Ge", 0.2414, 0.9929, 0.3501], ["Ge", 0.9963, 0.7459, 0.347], ["Ge", 0.2504, 0.4965, 0.3502], ["Ge", 0.5054, 0.2568, 0.3479], ["Ge", 0.7513, 0.0038, 0.3512], ["Ge", 0.4928, 0.7446, 0.3502], ["Ge", 0.7508, 0.4947, 0.3477], ["Ge", 0.125, 0.125, 0.3055], ["Ge", 0.375, 0.375, 0.3055], ["Ge", 0.125, 0.625, 0.3055], ["Ge", 0.375, 0.875, 0.3055], ["Ge", 0.625, 0.125, 0.3055], ["Ge", 0.875, 0.375, 0.3055], ["Ge", 0.625, 0.625, 0.3055], ["Ge", 0.875, 0.875, 0.3055], ["Ge", 0.0, 0.0, 0.2619], ["Ge", 0.25, 0.25, 0.2619], ["Ge", 0.0, 0.5, 0.2619], ["Ge", 0.25, 0.75, 0.2619], ["Ge", 0.5, 0.0, 0.2619], ["Ge", 0.75, 0.25, 0.2619], ["Ge", 0.5, 0.5, 0.2619], ["Ge", 0.75, 0.75, 0.2619], ["Ge", 0.125, 0.375, 0.2182], ["Ge", 0.375, 0.125, 0.2182], ["Ge", 0.125, 0.875, 0.2182], ["Ge", 0.375, 0.625, 0.2182], ["Ge", 0.625, 0.375, 0.2182], ["Ge", 0.875, 0.125, 0.2182], ["Ge", 0.625, 0.875, 0.2182], ["Ge", 0.875, 0.625, 0.2182], ["Ge", 0.0, 0.25, 0.1746], ["Ge", 0.25, 0.0, 0.1746], ["Ge", 0.0, 0.75, 0.1746], ["Ge", 0.25, 0.5, 0.1746], ["Ge", 0.5, 0.25, 0.1746], ["Ge", 0.75, 0.0, 0.1746], ["Ge", 0.5, 0.75, 0.1746], ["Ge", 0.75, 0.5, 0.1746], ["Ge", 0.125, 0.125, 0.1309], ["Ge", 0.375, 0.375, 0.1309], ["Ge", 0.125, 0.625, 0.1309], ["Ge", 0.375, 0.875, 0.1309], ["Ge", 0.625, 0.125, 0.1309], ["Ge", 0.875, 0.375, 0.1309], ["Ge", 0.625, 0.625, 0.1309], ["Ge", 0.875, 0.875, 0.1309], ["Ge", 0.9964, 0.0031, 0.0851], ["Ge", 0.2508, 0.2472, 0.0873], ["Ge", 0.9977, 0.5049, 0.0864], ["Ge", 0.2443, 0.7541, 0.0881], ["Ge", 0.4969, 0.0083, 0.0855], ["Ge", 0.756, 0.2442, 0.0852], ["Ge", 0.5023, 0.5028, 0.0904], ["Ge", 0.7489, 0.7505, 0.0848], ["Ge", 0.1369, 0.385, 0.0464], ["Ge", 0.3669, 0.1283, 0.0385], ["Ge", 0.1201, 0.8759, 0.0424], ["Ge", 0.3889, 0.6413, 0.0502], ["Ge", 0.6254, 0.3788, 0.048], ["Ge", 0.8846, 0.1286, 0.0344], ["Ge", 0.6238, 0.8844, 0.0426], ["Ge", 0.8769, 0.6276, 0.0384], ["Ge", 0.0059, 0.2932, 0.9966], ["Ge", 0.25, 0.9844, 0.9962], ["Ge", 0.9875, 0.7684, 0.9934], ["Ge", 0.2836, 0.5039, 0.0095], ["Ge", 0.4832, 0.2882, 0.003], ["Ge", 0.7653, 0.9774, 0.9943], ["Ge", 0.4701, 0.7864, 0.002], ["Ge", 0.7578, 0.4793, 0.0007], ["N", 0.8124, 0.5488, 0.6369], ["O", 0.2975, 0.589, 0.6064], ["Al", 0.6314, 0.5863, 0.7291], ["Al", 0.327, 0.9306, 0.7237], ["Al", 0.7835, 0.8061, 0.5186], ["O", 0.9681, 0.0965, 0.5613], ["O", 0.0473, 0.7769, 0.6352], ["Al", 0.9227, 0.1909, 0.6895], ["O", 0.253, 0.6171, 0.7139], ["Al", 0.5877, 0.3474, 0.5195], ["Y", 0.6774, 0.5354, 0.8292], ["O", 0.0687, 0.4509, 0.7389], ["Y", 0.5884, 0.8807, 0.6358], ["O", 0.476, 0.6631, 0.5391], ["Al", 0.3767, 0.3944, 0.8497], ["O", 0.6922, 0.9206, 0.7603], ["O", 0.8283, 0.822, 0.8891], ["O", 0.0372, 0.0728, 0.7859], ["O", 0.809, 0.1441, 0.7248], ["Al", 0.188, 0.2678, 0.8464], ["O", 0.8229, 0.3012, 0.5935], ["Al", 0.9421, 0.1954, 0.8], ["Al", 0.4016, 0.1997, 0.583], ["Y", 0.9299, 0.5312, 0.6959], ["O", 0.1905, 0.9053, 0.8065], ["O", 0.157, 0.6756, 0.8736], ["Al", 0.6934, 0.6518, 0.6431], ["O", 0.2317, 0.4002, 0.8708], ["Y", 0.5555, 0.0414, 0.5273], ["O", 0.1675, 0.9017, 0.7177], ["N", 0.5397, 0.229, 0.5541], ["N", 0.44, 0.0089, 0.8176], ["N", 0.068, 0.132, 0.699], ["Y", 0.3927, 0.6148, 0.7644], ["O", 0.6253, 0.1588, 0.873], ["O", 0.4374, 0.9661, 0.4763], ["O", 0.6367, 0.8595, 0.5152], ["Y", 0.0137, 0.9536, 0.6637], ["O", 0.3833, 0.8119, 0.7519], ["O", 0.4306, 0.1057, 0.9036], ["O", 0.9951, 0.5273, 0.5694], ["Al", 0.0612, 0.0927, 0.9117], ["O", 0.9219, 0.1606, 0.9176], ["Al", 0.9432, 0.1947, 0.6], ["O", 0.6544, 0.3392, 0.6572], ["O", 0.5176, 0.2091, 0.7183], ["O", 0.0445, 0.7347, 0.9441], ["Al", 0.052, 0.9536, 0.8225], ["O", 0.9025, 0.8514, 0.5503], ["O", 0.7623, 0.5083, 0.7364], ["Al", 0.1351, 0.0575, 0.7411], ["O", 0.2857, 0.298, 0.5925], ["O", 0.6242, 0.6271, 0.8816], ["Y", 0.137, 0.7488, 0.7641], ["O", 0.2171, 0.1579, 0.4725], ["O", 0.7634, 0.6616, 0.5427], ["Y", 0.14, 0.5008, 0.9164], ["Y", 0.8659, 0.3662, 0.9155], ["Al", 0.7537, 0.9997, 0.7179], ["O", 0.9667, 0.5083, 0.8874], ["O", 0.216, 0.587, 0.9708], ["O", 0.8887, 0.1117, 0.6428], ["O", 0.1958, 0.0083, 0.6331], ["O", 0.6129, 0.272, 0.7939], ["Y", 0.21, 0.7009, 0.6523], ["Y", 0.2435, 0.9801, 0.497], ["O", 0.6333, 0.6906, 0.6904], ["O", 0.7292, 0.3122, 0.4939], ["Al", 0.0084, 0.9618, 0.5422], ["O", 0.876, 0.9065, 0.7101], ["N", 0.3529, 0.869, 0.9773], ["Al", 0.2851, 0.0526, 0.9078], ["O", 0.4799, 0.3625, 0.8881], ["Y", 0.6606, 0.7928, 0.9145], ["Y", 0.7113, 0.3116, 0.734], ["Y", 0.1502, 0.4422, 0.597], ["O", 0.2918, 0.0753, 0.744], ["Al", 0.5228, 0.0354, 0.8645], ["Al", 0.3014, 0.6353, 0.8482], ["Y", 0.9813, 0.4608, 0.798], ["O", 0.6193, 0.0045, 0.5895], ["O", 0.6063, 0.6617, 0.7772], ["O", 0.5008, 0.4207, 0.4815], ["Al", 0.6188, 0.6108, 0.5555], ["O", 0.0613, 0.2795, 0.6182], ["O", 0.7505, 0.3715, 0.8599], ["Y", 0.9595, 0.7033, 0.8696], ["O", 0.9762, 0.825, 0.8068], ["Al", 0.7095, 0.2418, 0.8343], ["Y", 0.5495, 0.8485, 0.7965], ["Y", 0.8138, 0.0173, 0.8863], ["Y", 0.6523, 0.1805, 0.611], ["O", 0.013, 0.9868, 0.8731], ["Al", 0.7914, 0.3909, 0.6382], ["O", 0.4203, 0.5212, 0.8251], ["O", 0.8767, 0.3396, 0.682], ["N", 0.8418, 0.819, 0.4647], ["O", 0.9377, 0.4606, 0.4786], ["O", 0.4293, 0.9571, 0.6851], ["Y", 0.2417, 0.7627, 0.9295], ["O", 0.8651, 0.3662, 0.9876], ["N", 0.4523, 0.1801, 0.6379], ["Y", 0.9128, 0.6948, 0.5951], ["O", 0.2207, 0.611, 0.7992], ["O", 0.1066, 0.5287, 0.6586], ["O", 0.5633, 0.649, 0.6083], ["O", 0.058, 0.3423, 0.9474], ["N", 0.6147, 0.1193, 0.4631], ["Y", 0.8453, 0.4517, 0.5346], ["O", 0.9784, 0.6801, 0.7352], ["O", 0.274, 0.3618, 0.6879], ["O", 0.3249, 0.2741, 0.8188], ["Al", 0.5014, 0.0932, 0.6816], ["O", 0.5384, 0.7044, 0.9611], ["O", 0.5118, 0.4876, 0.7254], ["Y", 0.4631, 0.3571, 0.674], ["N", 0.1769, 0.0388, 0.9497], ["O", 0.2878, 0.7918, 0.4773], ["O", 0.295, 0.9132, 0.8856], ["N", 0.6263, 0.6442, 0.4575], ["O", 0.6481, 0.4627, 0.55], ["O", 0.6163, 0.9143, 0.865], ["O", 0.3971, 0.4148, 0.9817], ["O", 0.8534, 0.6106, 0.8165], ["O", 0.8639, 0.8593, 0.9814], ["Y", 0.4893, 0.7697, 0.4841], ["O", 0.3502, 0.6077, 0.9011], ["Y", 0.5149, 0.5331, 0.9272], ["Al", 0.5262, 0.2293, 0.9092], ["O", 0.0398, 0.967, 0.4878], ["Al", 0.3235, 0.9001, 0.8328], ["O", 0.6473, 0.0281, 0.677], ["O", 0.3583, 0.05, 0.56], ["O", 0.1586, 0.9219, 0.5545], ["O", 0.389, 0.7579, 0.8302], ["O", 0.1213, 0.6169, 0.4568], ["Al", 0.2712, 0.9495, 0.5915], ["Al", 0.4119, 0.6778, 0.5884], ["O", 0.1848, 0.149, 0.8803], ["O", 0.5662, 0.2517, 0.9592], ["O", 0.7034, 0.9852, 0.9443], ["O", 0.8259, 0.1371, 0.8298], ["Al", 0.1829, 0.4765, 0.704], ["O", 0.7508, 0.7858, 0.6249], ["O", 0.7109, 0.4899, 0.9491], ["Y", 0.2092, 0.1952, 0.6517], ["Y", 0.8379, 0.7742, 0.7629], ["Y", 0.4364, 0.1722, 0.7792], ["O", 0.0508, 0.2882, 0.8243], ["O", 0.3613, 0.8198, 0.6052], ["O", 0.8671, 0.3183, 0.7788]]}, "definitions": "The barrier for holes is the channel's valence edge less the insulator's, and that for electrons is the insulator's conduction edge less the channel's. By our own rule, the glass's valence edge passes over one filled level for every 20 anions, which in oxides usually puts it 0.2 to 0.7 eV under the highest, and with nitrogen can put it further. Its conduction edge passes over up to as many empty levels that are spread over fewer than ten atoms.", "run_times": ["r²SCAN and HSE06 on the channel's crystal in our DFT code (8 atoms): 44 s on 16 vCPUs (Intel Xeon).", "melt, quench and vibrations of the glass with PET-MAD, 6 runs (112 atoms): 2,210 to 2,856 s each on 4 vCPUs (AMD EPYC).", "r²SCAN relaxation of the glass in our DFT code, 6 runs (112 atoms): 178 to 834 s each on 16 vCPUs (AMD EPYC, Intel Xeon).", "levels of the glass in our DFT code, once with HSE06 and twice with dielectric-dependent PBE0, 6 runs (112 atoms): 197 to 397 s each on 16 vCPUs (AMD EPYC, Intel Xeon).", "melt and quench of the insulator on the channel with PET-MAD, 10 runs (239 atoms): 533 to 1,146 s each on 16 vCPUs (AMD EPYC, Intel Xeon).", "r²SCAN relaxation of the stack in our DFT code, 10 runs (239 atoms): 267 to 587 s each on 16 vCPUs (AMD EPYC, Intel Xeon)."]}